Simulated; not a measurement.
{"formula": "BaIrN", "space_group": "P4_2/mmc", "property": "electric field gradients and quadrupole couplings", "method": {"name": "r²SCAN", "program": "dft", "known_error": "These runs use's own PAW data, which differ from the ground state's."}, "notes": ["The gradients are for atoms at rest. Vzz is the tensor's principal value of largest size. A coupling is the size of eQVzz/h, for the isotope's tabulated quadrupole moment Q (Stone, IAEA, INDC(NDS)-0833, 2021).", "Spin–orbit coupling is left out, which can move the gradients at and beside Ir. In our tests it moved some heavy elements' by next to nothing, and Bi's in Bi₂Se₃ by over half."], "caution": "Some of these results are doubtful; see the notes after them.", "values": {"sites": {"Ba": {"Vzz_1e21_V_per_m2": -16.1, "asymmetry": 0.0, "isotope": "137Ba", "quadrupole_coupling_size_MHz": 91.7, "highest_NQR_line_MHz": 45.8}, "Ir": {"Vzz_1e21_V_per_m2": -56.1, "asymmetry": 0.13, "Vzz_axis": "at right angles to c (towards a neighbouring N)", "isotope": "191Ir", "quadrupole_coupling_size_MHz": 1106, "highest_NQR_line_MHz": 554}, "N": {"Vzz_1e21_V_per_m2": -4.63, "asymmetry": 0.05, "isotope": "14N", "quadrupole_coupling_size_MHz": 2.29, "highest_NQR_line_MHz": 1.74}}}, "structure": {"cell": {"a": 3.777, "c": 8.717}, "sites": [["Ba", "2e", 0, 0, 0.25], ["Ir", "2b", 0.5, 0.5, 0], ["N", "2c", 0, 0.5, 0]], "relaxed_in": "r²SCAN", "starting_structure": "a calculated one from the Open Quantum Materials Database"}, "ground_state": {"method": "r²SCAN", "program": "dft", "energy_above_hull_meV_per_atom": 47, "magnetic_order": "none"}, "notes_on_the_results": {"notes": ["Among the atoms of Ir, Vzz lies along 2 different directions.", "By Löwdin's projections in the DFT code, Ir's d orbitals hold 7.75 electrons, and dxy + dx²−y² − (dxz + dyz)/2 − dz² is +1.02, with z along the axis of Vzz. These counts move charge from anions to cations, so they compare only between sites with like neighbours, and to about 0.03 electron. A positive imbalance makes Vzz more positive, but uneven p orbitals, which aren't counted, often outweigh it.", "The gradient at Ir is less sure than the known error says.", "At Ba and N, a coarser mesh of k-points may change the gradient by up to a quarter, or by 0.04 × 10²¹ V/m² where it is small.", "The remaining notes are on the crystal's structure and ground state.", "The crystal lies 47 meV per atom above another structure of this formula, one from our own calculations in space group P4/mmm."]}, "run_times": {"this_property": ["r²SCAN single point with electric field gradients (6 atoms, 3,150 k-points): 54 s on 4 vCPUs (Intel Xeon).", "r²SCAN single point with electric field gradients on a coarser k-mesh as a check (6 atoms, 1,440 k-points): 11 s on 4 vCPUs (Intel Xeon).", "r²SCAN single point (6 atoms, 648 k-points): 11 s on 4 vCPUs (AMD EPYC).", "Together these used 5.1 vCPU-minutes."]}}